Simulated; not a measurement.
{"formula": "C8H6O5Zn", "space_group": "C2/c", "property": "band gap under pressure", "method": {"name": "r²SCAN+rVV10, from cells of slightly less and more volume with the shape and atoms relaxed, at 0 K", "program": "dft", "known_error": "In our tests of r²SCAN on nine mostly stiff crystals without moments, the gap's dE/d ln V was on average 1.0 eV from the measured one and its dE/dP 7 meV per GPa, though a soft crystal's error per GPa can be many times that."}, "notes": ["The remaining notes are on the crystal's structure and ground state.", "The gap in r²SCAN+rVV10 is typically 20 to 30% too narrow, by our tests."], "caution": "Some of these results are doubtful; see the notes after them.", "structure": {"cell": {"a": 17.934, "b": 6.446, "c": 6.862, "beta": 92.5}, "sites": [["Zn", "4e", 0, 0.1897, 0.25], ["H", "8f", 0.0231, 0.4095, 0.848], ["H", "8f", 0.1392, 0.4626, 0.0701], ["H", "8f", 0.233, 0.1046, 0.3661], ["C", "8f", 0.1024, 0.0851, 0.9257], ["C", "8f", 0.1787, 0.1708, 0.9632], ["C", "8f", 0.1879, 0.3709, 0.0388], ["C", "8f", 0.2411, 0.0503, 0.9245], ["O", "4e", 0, 0.4959, 0.25], ["O", "8f", 0.0459, 0.193, 0.9653], ["O", "8f", 0.0972, 0.0947, 0.3525]], "relaxed_in": "r²SCAN+rVV10", "starting_structure": "a measured one from the Crystallography Open Database"}, "values": {"gap_slope_with_pressure_meV_per_GPa": null, "gap_slope_with_log_volume_eV": null, "least_direct_gap_slope_with_log_volume_eV": 4.99, "hydrostatic_bulk_modulus_GPa": 18.4}, "ground_state": {"method": "r²SCAN+rVV10", "program": "dft", "energy_above_hull_meV_per_atom": 148, "band_gap_eV": 3.31, "magnetic_order": "none"}, "notes_on_the_results": {"notes": ["With 2% less and more volume (steps of 0.02 in ln V), and the shape and atoms relaxed, the pressure changes by +0.37 and −0.36 GPa, which is a bulk modulus of 18.4 GPa. Each 1% of volume changes a by −0.06%, b by 0.02% and c by 1.02%, and the angles too.", "The r²SCAN+rVV10 gap changes by −93 meV when squeezed and by +66 meV when stretched. Those make no single slope, as the bottom of the conduction bands moves to another k-point when squeezed. The squeezed side alone gives a dE/d ln V of 4.64 eV and the stretched side 3.30, and neither counts as a result.", "The least direct gap changes by −105 meV when squeezed and by +95 meV when stretched, so its dE/d ln V is 4.99 eV and its dE/dP is −270.6 meV per GPa.", "Its elastic constants didn't settle whether the structure is mechanically stable, and these results are for it with its symmetry kept."]}, "run_times": {"this_property": ["r²SCAN+rVV10 relaxation in a fixed cell, 9 runs (40 atoms, 120 k-points): from 11 s (4 steps) to 40 s (8 steps) on 16 vCPUs, summing to 3.7 min.", "r²SCAN+rVV10 single point with band energies, 3 runs (40 atoms): from 6 s (24 k-points, bands at 43 k-points) to 17 s (24 k-points, bands at 48 k-points) on 16 vCPUs, summing to 31 s.", "Together these used 67 vCPU-minutes."]}}